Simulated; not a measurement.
{"formula": "RuAs4", "space_group": "P-1", "property": "band gap", "method": {"name": "HSE06, without phonons or spin–orbit coupling, but for the values that name the coupling", "program": "dft", "known_error": "In our tests on 13 compounds of Ru, Rh or Os without moments, to which it gave under 2.3 eV, HSE06's gap was always wider than the measured one, by 0.35 eV on average."}, "notes": ["HSE06's band edges were sought on its k-mesh, at points where the ground state's bands lie at or near their edges, and where its own levels pointed to a narrower gap. So a place that symmetry doesn't fix is usually taken from those bands, and is only rough.", "Coordinates of k are in the reciprocal axes of the conventional cell."], "structure": {"cell": {"a": 5.067, "b": 7.607, "c": 8.086, "alpha": 110.53, "beta": 90.6, "gamma": 100.81}, "sites": [["Ru", "1a", 0, 0, 0], ["Ru", "2i", 0.0603, 0.6221, 0.3287], ["As", "2i", 0.1585, 0.1626, 0.7861], ["As", "2i", 0.1892, 0.7034, 0.8757], ["As", "2i", 0.2623, 0.4266, 0.4538], ["As", "2i", 0.3295, 0.9079, 0.5578], ["As", "2i", 0.3859, 0.1628, 0.2242], ["As", "2i", 0.3962, 0.6304, 0.1074]], "relaxed_in": "r²SCAN", "starting_structure": "a guess, made by putting other elements into another crystal's structure, and relaxing or resizing it with learned potentials"}, "values": {"band_gap_eV": 1.17, "gap_type": "indirect", "valence_top_at": "near k = (−0.26, 0.34, 0.25)", "conduction_bottom_at": "near k = (−0.19, 0.06, 0.4)", "least_direct_gap_eV": 1.43, "least_direct_gap_at": "near k = (−0.23, 0.21, 0.29)", "band_gap_with_spin_orbit_eV": 1.17}, "ground_state": {"method": "r²SCAN", "program": "dft", "energy_above_hull_meV_per_atom": 30, "band_gap_eV": 0.63, "magnetic_order": "none"}, "notes_on_the_results": {"notes": ["At their nearest, the two edges' k-points lie 0.23 Å⁻¹ apart.", "Spin–orbit coupling doesn't change the gap in r²SCAN on this structure, and so is taken not to change HSE06's."]}, "run_times": {"this_property": ["HSE06 single point with band energies (15 atoms, 72 k-points, bands at 14 k-points): 63 s on 32 vCPUs (Intel Xeon).", "r²SCAN+SOC single point with band energies (15 atoms, 60 k-points, with a search for the band edges over many further k-points): 39 s on 16 vCPUs (Intel Xeon).", "Together these used 44 vCPU-minutes.", "Of these, the runs added for a study of the band edges with spin–orbit coupling (methods run: r²SCAN+SOC) used 10 vCPU-minutes.", "A calculation may also rest on runs that weren't added for it."]}}